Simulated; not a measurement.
{"formula": "Sr5Al2Sb6", "space_group": "Pnma", "property": "effective masses", "method": {"name": "r²SCAN+rVV10 without spin–orbit coupling or phonons, as the bare bands' conductivity masses, averaged over each edge's carriers at 300 K", "program": "The DFT code and BoltzTraP2 26.3.1", "known_error": "In our tests against HSE06 with spin–orbit coupling, r²SCAN's mean masses were 8% off for the electrons of 12 semiconductors and 13% off for the holes of nine, which were mostly too light."}, "notes": ["A carrier's mass is the harmonic mean over directions.", "The distance to the next band is the least at one k-point, among the states within 0.1 eV of the edge.", "Spin–orbit coupling on its heavy atoms can change the masses markedly.", "Coordinates of k are in the reciprocal axes of the conventional cell.", "The remaining notes are on the crystal's structure and ground state.", "Without spin–orbit coupling, a narrow gap in r²SCAN+rVV10 of a compound of Sb, Te, Hg or Tl can be too wide as well as too narrow."], "caution": "Some of these results are doubtful; see the notes after them.", "structure": {"cell": {"a": 12.142, "b": 10.366, "c": 13.404}, "sites": [["Sr", "4c", 0.1618, 0.25, 0.1862], ["Sr", "8d", 0.0804, 0.0257, 0.763], ["Sr", "8d", 0.1688, 0.0212, 0.4648], ["Al", "4c", 0.3114, 0.25, 0.799], ["Al", "4c", 0.4216, 0.25, 0.5665], ["Sb", "4c", 0.1491, 0.25, 0.9359], ["Sb", "4c", 0.3549, 0.25, 0.3779], ["Sb", "4c", 0.4542, 0.25, 0.1213], ["Sb", "4c", 0.5018, 0.25, 0.9095], ["Sb", "8d", 0.1731, 0.5557, 0.1703]], "relaxed_in": "r²SCAN+rVV10", "starting_structure": "a calculated one from the Materials Project"}, "values": {"electron_mass_mₑ": 1.4, "electron_masses_by_direction_mₑ": {"along b": 0.96, "along c": 1.2, "along a": 3.3}, "electron_density_of_states_mass_mₑ": 3.6, "effective_density_of_conduction_states_at_300_K_per_cm3": 1.7e+20, "conduction_bottom_at": "near k = (0.06, 0.42, 0)", "distance_to_the_next_conduction_band_eV": 0.0, "hole_mass_mₑ": 0.5, "hole_masses_by_direction_mₑ": {"along c": 0.43, "along a": 0.44, "along b": 0.74}, "hole_density_of_states_mass_mₑ": 0.51, "effective_density_of_valence_states_at_300_K_per_cm3": 9.2e+18, "valence_top_at": "Γ", "distance_to_the_next_valence_band_eV": 0.15}, "ground_state": {"method": "r²SCAN+rVV10", "program": "dft", "energy_above_hull_meV_per_atom": 0, "magnetic_order": "none"}, "notes_on_the_results": {"notes": ["HSE06 puts the conduction bottom near k = (0, 0, 0.17), so the electrons' masses may differ from these."]}, "run_times": {"this_property": ["r²SCAN+rVV10 single point with band energies, 7 runs (52 atoms, 8 k-points): from 22 s (bands at 1 k-point) to 9.1 min (bands at 320 k-points) on 16 vCPUs (AMD EPYC), summing to 33 min.", "BoltzTraP2, band interpolation and Boltzmann transport (52 atoms, 12 bands, 511 irreducible k-points): 6 s on 4 vCPUs (AMD EPYC).", "Together these used 8.8 vCPU-hours."]}}